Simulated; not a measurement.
{"material": "amorphous SiO₂/largely crystalline HfO₂ with an oxide layer of V", "family": "dipole layers between amorphous silica and largely crystalline hafnia", "design": {"dopant": "V", "codopant": null, "share": 50}, "added_cations_1e14_per_cm2": {"V": 7.26}, "method": "Learned potentials made this structure. NEP89 quenched the two films, and PET-MAD relaxed them, and then, with every mass set to 25 u, melted the middle of the stack at 5000 K, held it at 3200 K for 4.5 ps, cooled it to 1400 K in 9 ps and then to 100 K, and relaxed it. r²SCAN at 500 eV (PAW, Γ point, dipole correction) then relaxed it for up to 12 steps, towards 0.12 eV/Å. Atoms tagged 0 stayed where the potentials put them, and those tagged 2 moved as one body. The undoped stacks' and crystalline oxides' values were calculated beforehand in the DFT code, with the same PAW files. A threshold shift is the vacuum step of a blank, which is the same stack with a layer of HfO₂, less this stack's.", "check_against_measurements": "This method missed its check: for six elements, differences between mean shifts were 0.32 V off, where 0.25 was allowed and predicting no change gives 0.44. That supports a large change's direction, and not its size. The other quantities are unchecked. No measured shift was compared for V.", "limits": "There is no silicon channel, gate metal or fixed charge, and the layer was put at the interface by hand. The potentials have no explicit long-range electrostatics. PET-MAD's energies favour large dipoles more than r²SCAN's do, so it probably exaggerates differences between layers. The slab's free faces can set its gap. The melt's height is fixed by an assumed volume for each oxide, which the added thickness mostly repeats.", "note": "This is one small glass. Its step scatters from glass to glass by 0.6 to 1.2 V, depending on the layer, so only the mean of many is a prediction. A state's shares are as the DFT code divides it among the atoms, and another division would give other shares.", "zero_of_the_shifts": "The blank only adds HfO₂ to HfO₂, which should shift nothing, yet its vacuum step lies 0.26 ± 0.05 V from that of the stack with no layer, for an unknown cause. So the zero of these shifts is unsure by about that much, and those from the blank were mostly more negative than the measured ones.", "threshold_shift_of_all_cells_V": {"mean": -0.254, "standard_error": 0.067, "cells": 125, "mean_from_the_stack_with_no_layer": 0.003}, "r2SCAN": {"vacuum_step_hafnia_less_silica_eV": -1.515, "slab_gap_eV": 2.365, "highest_filled_state_shares": {"O": 0.95, "Si": 0.0, "Hf": 0.05, "V": 0.0}, "lowest_empty_state_shares": {"O": 0.23, "Si": 0.0, "Hf": 0.04, "V": 0.73}, "threshold_shift_V": 0.549, "largest_force_left_eV_per_angstrom": 0.104, "dopants": {"V": {"effective_coordination_number": 3.73, "oxygen_bond_angstrom": 1.71, "share_of_its_oxygens_on_Si": 0.13, "share_of_its_oxygens_on_Hf": 0.71}}, "Si_O_Si_bridges": 44, "oxygens_on_one_Si": 9, "O_O_bonds": 0}, "HSE06_on_that_structure": {"vacuum_step_hafnia_less_silica_eV": -1.618, "slab_gap_eV": 3.626}, "structure_from_the_learned_potentials": {"cell_angstrom": [10.5, 10.5, 30.0], "elements": "O Si Si Si O O O Si O O O O O O O Si O O Si Si O O Si O O Si O O Si O Si O Si O Si O O O Si O O O O O Si Si O O O Si O O O O Si O O Si O O O O O Si O Si O Si Si Si O O O O Hf O O O Hf Hf O Hf O Hf Hf O O Hf O O O O Hf O O O O Hf Hf O O O Hf O O Hf O O O O Hf O Hf Hf O O Hf Hf Hf O O O O O O O O O Hf O O Hf Hf Hf Hf O O O O Hf O O O O O V V V O V O O V O O O O O O O O O O O O O V V O O V O", "tags": "0001010110010101001110110111000101111000000100001001010101111010110001011212121111122222121211121222222211212221121212112122121111212212112221111111111111111111111111111111", "positions_angstrom": [[7.743, 0.365, 5.573], [9.655, 6.299, 8.192], [7.18, 1.645, 6.449], [8.778, 6.895, 11.179], [1.966, 5.513, 5.776], [2.982, 4.034, 9.777], [10.245, 7.582, 7.407], [2.201, 9.018, 10.347], [1.524, 10.403, 10.913], [6.762, 8.245, 5.379], [7.498, 1.3, 8.027], [9.619, 0.024, 10.011], [8.402, 5.485, 7.542], [5.298, 9.693, 12.955], [0.429, 5.288, 8.114], [8.572, 10.47, 13.909], [3.124, 0.401, 6.8], [3.268, 7.054, 7.538], [2.358, 7.276, 14.482], [3.811, 5.151, 10.637], [5.51, 7.202, 12.167], [9.973, 4.476, 5.822], [6.112, 5.71, 12.138], [8.349, 6.063, 14.892], [5.882, 6.712, 7.366], [1.249, 6.306, 11.809], [8.333, 8.42, 11.261], [7.054, 10.234, 10.145], [1.796, 0.036, 7.67], [5.55, 1.588, 6.249], [4.544, 6.226, 8.124], [1.333, 7.692, 10.821], [3.195, 3.532, 8.216], [9.296, 6.623, 9.699], [0.694, 3.379, 11.989], [9.815, 0.869, 14.341], [10.273, 3.454, 13.318], [1.057, 1.199, 8.564], [6.973, 10.341, 8.575], [4.412, 6.795, 5.24], [4.245, 4.676, 7.742], [9.366, 8.758, 5.388], [4.045, 2.17, 8.325], [5.15, 4.624, 11.409], [7.913, 9.271, 5.968], [8.308, 4.665, 6.144], [7.144, 5.593, 5.341], [2.264, 9.379, 8.715], [2.875, 5.909, 11.672], [2.872, 6.86, 5.96], [5.365, 10.351, 8.217], [4.5, 6.325, 9.705], [7.734, 9.245, 7.617], [3.666, 8.856, 11.051], [6.051, 6.814, 5.755], [0.257, 2.278, 10.878], [7.751, 3.126, 6.118], [8.419, 9.99, 10.965], [10.31, 6.942, 16.428], [7.153, 0.413, 14.583], [1.362, 6.344, 13.515], [1.903, 3.441, 7.204], [9.964, 6.786, 12.294], [0.908, 4.65, 6.681], [0.678, 4.842, 11.297], [4.458, 8.406, 12.395], [0.64, 10.018, 6.699], [0.274, 8.526, 6.208], [4.538, 0.976, 7.367], [0.505, 0.891, 10.098], [1.712, 7.989, 5.57], [8.386, 0.289, 12.332], [0.911, 7.525, 21.06], [2.241, 5.844, 22.939], [7.034, 2.341, 20.043], [10.214, 2.349, 22.732], [7.131, 3.154, 18.181], [2.242, 9.344, 22.942], [0.141, 9.263, 20.463], [3.984, 2.448, 20.83], [9.089, 1.449, 16.693], [4.915, 5.852, 20.602], [0.792, 0.553, 21.118], [3.707, 9.343, 24.339], [6.372, 0.6, 23.237], [7.487, 2.351, 22.94], [4.959, 5.849, 22.755], [6.372, 7.598, 23.238], [2.927, 0.425, 17.346], [5.002, 0.597, 24.712], [6.24, 5.059, 13.636], [7.818, 4.1, 24.756], [7.004, 9.407, 19.975], [0.552, 5.702, 18.791], [5.63, 1.711, 16.448], [7.484, 9.35, 22.943], [10.173, 10.167, 18.592], [3.707, 2.343, 24.339], [8.964, 2.348, 24.32], [10.256, 7.598, 24.687], [7.816, 0.601, 24.755], [10.213, 5.847, 22.732], [3.706, 5.843, 24.337], [4.959, 9.349, 22.756], [3.727, 3.668, 17.346], [0.479, 2.404, 20.418], [2.559, 7.593, 24.756], [8.317, 5.725, 17.707], [2.559, 4.093, 24.755], [5.003, 7.595, 24.713], [1.127, 0.593, 23.22], [2.299, 9.209, 19.463], [1.896, 5.84, 20.361], [1.127, 4.093, 23.218], [9.038, 2.224, 19.951], [2.559, 0.593, 24.76], [9.987, 2.66, 15.088], [8.964, 5.847, 24.32], [2.251, 2.257, 17.55], [5.815, 6.004, 18.737], [10.258, 4.095, 24.688], [5.968, 7.823, 21.001], [10.255, 0.598, 24.688], [5.003, 4.097, 24.714], [7.254, 8.336, 18.226], [4.96, 2.35, 22.757], [3.503, 4.452, 21.004], [6.171, 3.982, 21.02], [3.919, 9.178, 20.991], [3.428, 7.2, 21.029], [2.242, 2.342, 22.942], [4.151, 5.81, 17.06], [1.127, 7.594, 23.218], [8.963, 9.348, 24.32], [10.012, 7.357, 14.384], [7.486, 5.849, 22.941], [10.369, 4.242, 16.482], [7.617, 0.543, 18.805], [7.817, 7.598, 24.754], [6.372, 4.099, 23.238], [10.212, 9.348, 22.732], [3.492, 7.972, 13.604], [5.087, 2.224, 19.179], [5.95, 6.924, 16.322], [3.523, 0.578, 21.253], [2.898, 2.596, 14.153], [10.07, 5.617, 17.393], [6.922, 6.805, 17.686], [8.012, 3.453, 15.006], [5.408, 0.105, 14.463], [0.356, 2.219, 18.335], [3.333, 5.846, 18.904], [7.164, 4.873, 15.065], [2.387, 2.434, 19.597], [8.882, 8.905, 14.193], [1.206, 8.336, 14.876], [0.915, 4.196, 21.112], [4.035, 1.28, 14.194], [3.574, 8.04, 17.352], [5.843, 4.505, 16.36], [2.149, 2.855, 12.579], [4.989, 9.628, 15.622], [2.934, 6.276, 15.612], [7.597, 5.844, 11.519], [8.76, 8.86, 20.48], [1.615, 2.413, 15.511], [3.413, 9.445, 18.158], [5.585, 2.959, 17.423], [6.458, 0.618, 21.09], [4.851, 9.549, 19.206], [9.26, 1.065, 18.274], [3.728, 3.89, 14.475]]}, "structure_after_r2SCAN": {"cell_angstrom": [10.5, 10.5, 30.0], "elements": "O Si Si Si O O O Si O O O O O O O Si O O Si Si O O Si O O Si O O Si O Si O Si O Si O O O Si O O O O O Si Si O O O Si O O O O Si O O Si O O O O O Si O Si O Si Si Si O O O O Hf O O O Hf Hf O Hf O Hf Hf O O Hf O O O O Hf O O O O Hf Hf O O O Hf O O Hf O O O O Hf O Hf Hf O O Hf Hf Hf O O O O O O O O O Hf O O Hf Hf Hf Hf O O O O Hf O O O O O V V V O V O O V O O O O O O O O O O O O O V V O O V O", "tags": "0001010110010101001110110111000101111000000100001001010101111010110001011212121111122222121211121222222211212221121212112122121111212212112221111111111111111111111111111111", "positions_angstrom": [[7.743, 0.365, 5.573], [9.655, 6.299, 8.192], [7.18, 1.645, 6.449], [8.848, 6.974, 11.188], [1.966, 5.513, 5.776], [3.022, 4.04, 9.795], [10.245, 7.582, 7.407], [2.234, 9.078, 10.344], [1.561, 10.463, 10.917], [6.762, 8.245, 5.379], [7.498, 1.3, 8.027], [9.643, 0.11, 10.031], [8.402, 5.485, 7.542], [5.344, 9.876, 12.842], [0.429, 5.288, 8.114], [8.601, 10.72, 13.91], [3.124, 0.401, 6.8], [3.268, 7.054, 7.538], [2.44, 7.518, 14.443], [3.841, 5.177, 10.649], [5.598, 7.348, 12.077], [9.973, 4.476, 5.822], [6.163, 5.84, 12.113], [8.398, 6.381, 14.957], [5.882, 6.712, 7.366], [1.312, 6.386, 11.847], [8.438, 8.51, 11.32], [7.083, 10.232, 10.145], [1.796, 0.036, 7.67], [5.55, 1.588, 6.249], [4.544, 6.226, 8.124], [1.396, 7.762, 10.863], [3.195, 3.532, 8.216], [9.334, 6.685, 9.698], [0.729, 3.489, 11.98], [9.796, 1.162, 14.383], [10.298, 3.62, 13.294], [1.057, 1.199, 8.564], [6.973, 10.341, 8.575], [4.412, 6.795, 5.24], [4.245, 4.676, 7.742], [9.366, 8.758, 5.388], [4.045, 2.17, 8.325], [5.206, 4.718, 11.433], [7.913, 9.271, 5.968], [8.308, 4.665, 6.144], [7.144, 5.593, 5.341], [2.264, 9.379, 8.715], [2.92, 5.939, 11.698], [2.872, 6.86, 5.96], [5.365, 10.351, 8.217], [4.501, 6.348, 9.7], [7.734, 9.245, 7.617], [3.728, 8.949, 10.978], [6.051, 6.814, 5.755], [0.33, 2.348, 10.893], [7.751, 3.126, 6.118], [8.45, 10.074, 10.984], [10.491, 7.289, 16.371], [7.162, 0.659, 14.558], [1.453, 6.494, 13.556], [1.903, 3.441, 7.204], [10.03, 6.865, 12.319], [0.908, 4.65, 6.681], [0.717, 4.946, 11.283], [4.546, 8.546, 12.312], [0.64, 10.018, 6.699], [0.274, 8.526, 6.208], [4.538, 0.976, 7.367], [0.538, 0.949, 10.111], [1.712, 7.989, 5.57], [8.413, 0.438, 12.316], [1.028, 8.067, 21.126], [2.381, 6.414, 23.023], [7.174, 2.906, 20.137], [10.354, 2.919, 22.816], [7.269, 3.703, 18.274], [2.382, 9.915, 23.026], [0.262, 9.815, 20.575], [4.094, 3.007, 20.922], [9.23, 1.836, 16.763], [5.049, 6.413, 20.691], [0.912, 1.124, 21.198], [3.847, 9.914, 24.423], [6.512, 1.171, 23.321], [7.627, 2.922, 23.024], [5.099, 6.42, 22.839], [6.512, 8.169, 23.321], [3.062, 0.977, 17.443], [5.142, 1.168, 24.796], [6.3, 5.304, 13.651], [7.957, 4.671, 24.84], [7.132, 9.949, 20.054], [0.747, 6.109, 18.782], [5.74, 2.202, 16.62], [7.624, 9.92, 23.026], [10.296, 10.669, 18.691], [3.847, 2.913, 24.423], [9.104, 2.919, 24.404], [10.396, 8.169, 24.77], [7.956, 1.172, 24.839], [10.352, 6.418, 22.816], [3.846, 6.414, 24.421], [5.099, 9.919, 22.84], [3.852, 4.2, 17.41], [0.607, 2.966, 20.491], [2.699, 8.163, 24.839], [8.508, 6.269, 17.798], [2.699, 4.664, 24.839], [5.142, 8.165, 24.796], [1.267, 1.164, 23.304], [2.406, 9.764, 19.564], [2.024, 6.388, 20.423], [1.267, 4.664, 23.301], [9.172, 2.782, 20.02], [2.699, 1.164, 24.844], [10.067, 2.953, 15.119], [9.104, 6.418, 24.403], [2.362, 2.797, 17.608], [6.002, 6.468, 18.845], [10.397, 4.666, 24.772], [6.098, 8.389, 21.088], [10.394, 1.169, 24.772], [5.142, 4.668, 24.797], [7.38, 8.829, 18.342], [5.1, 2.921, 22.84], [3.63, 5.016, 21.096], [6.317, 4.551, 21.114], [4.042, 9.736, 21.082], [3.554, 7.767, 21.12], [2.382, 2.913, 23.025], [4.28, 6.349, 17.151], [1.266, 8.165, 23.301], [9.103, 9.918, 24.404], [10.093, 7.628, 14.344], [7.626, 6.419, 23.024], [10.428, 4.601, 16.504], [7.756, 1.091, 18.91], [7.957, 8.168, 24.838], [6.512, 4.67, 23.322], [10.352, 9.919, 22.816], [3.598, 8.11, 13.528], [5.218, 2.787, 19.288], [6.02, 7.465, 16.466], [3.636, 1.14, 21.349], [2.983, 2.896, 14.17], [10.221, 6.016, 17.4], [7.062, 7.299, 17.774], [8.107, 3.74, 15.045], [5.442, 0.335, 14.317], [0.48, 2.716, 18.403], [3.506, 6.414, 19.003], [7.248, 5.159, 15.072], [2.512, 3.005, 19.657], [8.946, 9.166, 14.214], [1.298, 8.633, 14.7], [1.047, 4.756, 21.194], [4.21, 1.648, 14.163], [3.624, 8.577, 17.42], [5.99, 5.008, 16.408], [2.189, 3.02, 12.613], [4.965, 9.95, 15.522], [3.033, 6.679, 15.693], [7.658, 5.932, 11.512], [8.88, 9.42, 20.588], [1.722, 2.764, 15.538], [3.506, 9.977, 18.249], [5.707, 3.48, 17.541], [6.586, 1.172, 21.177], [4.957, 10.076, 19.27], [9.402, 1.569, 18.368], [3.74, 4.248, 14.428]]}, "run_times": ["melt and quench of 2 cells with the learned potential PET-MAD, 64 runs (172 atoms): 2,081 to 5,936 s each on 4 vCPUs (AMD EPYC, Intel Xeon).", "r²SCAN relaxation, 128 runs (172 atoms): 104 to 733 s each on 16 vCPUs (AMD EPYC, Intel Xeon).", "HSE06 single point, 4 runs (172 atoms): 557 to 805 s each on 16 vCPUs (AMD EPYC)."]}